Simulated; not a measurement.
{"property": "segregation of a dopant, solute or vacancy to a planar fault", "host": "Ir", "host_structure": "fcc", "fault": "coherent twin boundary on (1 1 1)", "guest": "Pt on a site of Ir", "series": ["Guests on sites of Ir at the coherent twin boundary on (1 1 1) in fcc Ir"], "definition": "A segregation energy is that of the cell with the guest at a site, less that with it at the reference, 8.9 Å from the fault's middle. A negative one means that the fault binds the guest.", "method": "r²SCAN, with plane waves and PAW, in a fixed periodic cell of 192 sites, in which the faults lie 18 Å apart and the guest 9.4 Å from its images. The learned potential PET-MAD, which knows no charge, relaxed 15 starts, with the guest or its neighbours pushed off each site. r²SCAN relaxed every atom, from each ideal site, keeping each start's symmetry. The plane waves faded out smoothly about a cutoff of 570 eV, with Gaussian smearing of 0.2 eV, and energies are taken to zero width. It was relaxed on 4×4×1 k-points, and its energy is on 7×7×2. The DFT code's search for lower electronic states ran on each final structure, on the coarser mesh, and included magnetic ones. PBEsol and RPBE repeated the main sites as single points on r²SCAN's structures, at 330 and 330 eV. The structures were scaled by 0.996 for PBEsol and 1.011 for RPBE, which brings the pure host to that functional's own volume. There is no spin–orbit coupling, and no vibration or temperature. Neighbours are listed out to 3.32 Å, or to 1.22 times the nearest one's distance if that is more.", "known_errors": "No segregation energy has been checked directly. The changes that they imply in an intrinsic fault's energy missed their check against four measured alloys of Cu and Ag, with 5 to 10% of solute: all fell, as measured, but the median error was 75% (8 mJ/m²), and the three of Cu fell too far. Wider or longer cells, or denser k-meshes, moved the energies of ten substitutional solutes in nonmagnetic elemental metals by 0.005 eV (5%) on average, and at most by 0.02. Larger cells weren't tried in compounds. A search with three times the starts and no symmetry changed one of 13 cases drawn at random, none of them an interstitial, by over 0.01 eV. That was Ni in TiN, by 0.06, which can leave its site in several directions. A metal's expansion is an estimate, corrected by the finer mesh's stress and a guessed stiffness, and can differ by 0.05 Å from its relaxed structure's.", "segregation_energy_on_the_site_nearest_the_fault's_middle_eV": {"r2SCAN": -0.036, "PBEsol": -0.031, "RPBE": -0.031}, "agreement": "The methods agree on the sign. They span 0.005, or 15% of their mean size.", "sites": [{"height_ang": 0.0, "segregation_energy_eV": {"r2SCAN": -0.036, "PBEsol": -0.031, "RPBE": -0.031}, "r2SCAN": {"without_the_guest": {"stacking": "hexagonal", "neighbours_ang": "6 Ir at 2.719, 6 Ir at 2.727", "bader_charge_e": -0.02}, "neighbours_ang": "6 Ir at 2.737, 6 Ir at 2.752", "move_off_the_site_ang": 0.0, "bader_charge_e": -0.19, "segregation_on_the_coarser_mesh_eV": -0.03}}, {"height_ang": -2.23, "segregation_energy_eV": {"r2SCAN": 0.017, "PBEsol": 0.016, "RPBE": 0.015}, "r2SCAN": {"without_the_guest": {"stacking": "cubic", "neighbours_ang": "3 Ir at 2.710, 6 Ir at 2.719, 3 Ir at 2.727", "bader_charge_e": 0.01}, "neighbours_ang": "3 Ir at 2.729, 6 Ir at 2.738, 3 Ir at 2.752", "move_off_the_site_ang": 0.01, "bader_charge_e": -0.16, "segregation_on_the_coarser_mesh_eV": 0.008}}, {"height_ang": -4.44, "segregation_energy_eV": {"r2SCAN": 0.027}, "r2SCAN": {"without_the_guest": {"stacking": "cubic", "neighbours_ang": "3 Ir at 2.710, 9 Ir at 2.720", "bader_charge_e": 0.0}, "neighbours_ang": "9 Ir at 2.737, 3 Ir at 2.742", "move_off_the_site_ang": 0.0, "bader_charge_e": -0.17, "segregation_on_the_coarser_mesh_eV": 0.025}}, {"height_ang": -6.66, "segregation_energy_eV": {"r2SCAN": -0.006}, "r2SCAN": {"without_the_guest": {"stacking": "cubic", "neighbours_ang": "12 Ir at 2.720", "bader_charge_e": 0.0}, "neighbours_ang": "6 Ir at 2.738, 6 Ir at 2.743", "move_off_the_site_ang": 0.0, "bader_charge_e": -0.17, "segregation_on_the_coarser_mesh_eV": -0.009}}, {"height_ang": -8.88, "role": "the reference", "stands_at_eV": 0.0, "r2SCAN": {"without_the_guest": {"stacking": "cubic", "neighbours_ang": "12 Ir at 2.719", "bader_charge_e": 0.0}, "neighbours_ang": "12 Ir at 2.740", "move_off_the_site_ang": 0.0, "bader_charge_e": -0.17}}], "change_in_the_fault's_energy_for_each_percent_of_those_sites_mJ_per_m2": {"about": "It's an estimate for dilute guests spread at random, with no segregation. One part sums the energies on the 5 atomic planes of Ir nearest the fault, and is uncertain by about 0.8, from the reference alone. The other is from the fault's own stress, as each per cent changes the lattice by +0.024%, taken as alike along all axes.", "r2SCAN": 1.1, "its_parts": {"from_the_sites": 1.3, "from_the_lattice": -0.2}}, "relaxation_volume_at_the_reference_from_the_cell's_pressure_r2SCAN_ang3": 1.0, "clean_fault_r2SCAN": {"energy_mJ_per_m2": 203, "expansion_along_the_normal_ang": 0.0, "volume_for_each_site_ang3": 14.22}, "perfect_crystal_r2SCAN": {"space_group": "Fm-3m (225)", "unstrained_cell_to_which_the_indices_refer": {"a_ang": 3.845, "b_ang": 3.845, "c_ang": 3.845, "alpha": 90.0, "beta": 90.0, "gamma": 90.0}, "bulk_modulus_at_fixed_shape_and_sites_GPa": 377}, "structures_r2SCAN": {"about": "The atoms are those nearest the guest, in Å from it, with z along the fault's normal.", "cell_ang": [[8.157, -4.709, 0.0], [0.0, 9.419, 0.0], [0.0, 0.0, 35.528]], "at_a_height_of_0.0_ang": ["Pt 0.000 0.000 0.000", "Ir 1.367 2.371 0.000", "Ir 2.737 -0.002 0.000", "Ir -1.370 -2.369 0.000", "Ir 1.370 -2.369 0.000", "Ir -2.737 -0.002 0.000", "Ir -1.367 2.371 0.000", "Ir -1.371 0.791 -2.251", "Ir -1.371 0.791 2.251", "Ir 0.000 -1.583 -2.251", "Ir 0.000 -1.583 2.251", "Ir 1.371 0.791 -2.251", "Ir 1.371 0.791 2.251", "Ir -2.714 -1.567 -2.228", "Ir -2.714 -1.567 2.228", "Ir 2.714 -1.567 -2.228", "Ir 2.714 -1.567 2.228", "Ir 0.000 3.134 -2.228", "Ir 0.000 3.134 2.228", "Ir -4.078 -2.355 0.000", "Ir 0.000 4.709 0.000", "Ir 4.078 -2.355 0.000", "Ir -1.360 -0.785 -4.443", "Ir -1.360 -0.785 4.443", "Ir 0.000 1.571 -4.443", "Ir 0.000 1.571 4.443", "Ir 1.360 -0.785 -4.443", "Ir 1.360 -0.785 4.443", "Ir -2.720 3.140 -2.233", "Ir -2.720 3.140 2.233"], "at_the_reference": ["Pt 0.000 0.000 0.000", "Ir 1.369 2.371 0.000", "Ir 2.738 0.000 0.000", "Ir -1.369 -2.371 0.000", "Ir 1.369 -2.371 0.000", "Ir -2.738 0.000 0.000", "Ir -1.369 2.371 0.000", "Ir 1.370 0.791 -2.240", "Ir -1.370 -0.791 2.240", "Ir 1.370 -0.791 2.240", "Ir 0.000 -1.582 -2.240", "Ir 0.000 1.582 2.240", "Ir -1.370 0.791 -2.240", "Ir 2.715 1.567 2.219", "Ir -2.715 -1.567 -2.219", "Ir 0.000 -3.135 2.219", "Ir 2.715 -1.567 -2.219", "Ir -2.715 1.567 2.219", "Ir 0.000 3.135 -2.219", "Ir 4.078 2.355 0.000", "Ir 0.000 4.709 0.000", "Ir 4.078 -2.355 0.000", "Ir 2.720 -3.140 2.223", "Ir 1.359 -3.926 -2.223", "Ir -1.359 3.926 2.223", "Ir -2.720 3.140 -2.223", "Ir 1.360 0.785 4.448", "Ir -1.360 -0.785 -4.448", "Ir 0.000 -1.571 4.448", "Ir 1.360 -0.785 -4.448"]}, "run_times": ["r²SCAN relaxation of the perfect crystal, in the DFT code (1 atoms): 14 s on 8 vCPUs (AMD EPYC).", "r²SCAN relaxation of a fault, with single points of it and of the perfect crystal, in the DFT code, in which at least one calculation stopped for want of memory (16 atoms): 831 s on 16 vCPUs (AMD EPYC).", "a search of a guest's sites and forms on the learned potential PET-MAD (192 atoms): 65 s on 16 vCPUs (AMD EPYC).", "r²SCAN runs of the wide cell without a guest, in the DFT code (192 atoms): 218 s on 16 vCPUs (AMD EPYC).", "r²SCAN runs of the wide cell without a guest, in the DFT code (192 atoms): 569 s on 32 vCPUs (AMD EPYC).", "r²SCAN relaxation and single point of a guest at one site, in the DFT code, 5 runs (192 atoms): 2,181 to 3,424 s each on 32 vCPUs (AMD EPYC).", "PBEsol search for the perfect crystal's volume, in the DFT code (1 atoms): 5 s on 8 vCPUs (AMD EPYC).", "PBEsol single points on r²SCAN's structures, in the DFT code, 3 runs (192 atoms): 825 to 1,821 s each on 16 vCPUs (AMD EPYC).", "RPBE search for the perfect crystal's volume, in the DFT code (1 atoms): 4 s on 8 vCPUs (AMD EPYC).", "RPBE single points on r²SCAN's structures, in the DFT code, 3 runs (192 atoms): 594 to 1,834 s each on 16 vCPUs (AMD EPYC, Intel Xeon)."]}